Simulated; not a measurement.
{"formula": "YbBiGeO5", "space_group": "Pbca", "property": "magnetic ground state among collinear orders", "method": {"name": "r²SCAN", "program": "dft", "known_error": "On compounds of Ce, Yb and the actinides in our tests, it told rightly whether a magnet has a net moment or is an antiferromagnet in 29 of 41, and gave moments to 30 of 43 that have no magnetic order. Its competing phases and elements may have used any of our builds. Put on one zero, their energies agreed within 0.13 meV per atom in nine of ten, but about one magnetic run in fifty ended in another state."}, "notes": ["The moments are spins alone, and a site's is that within a sphere whose radius is about 0.4 of its atom's shortest bond.", "The values with spin–orbit coupling rest on a further run, with no atom moved and the spins started along c. All the others leave it out.", "r²SCAN binds trivalent Yb too weakly, by about 0.6 eV for each Yb atom beyond its usual error, and divalent YbCl₂ by 0.4, in our tests against measurement. It also puts Yb's filled 4f levels too high, which narrows the gap of a compound of divalent Yb or closes it.", "Beside the open 4f shell of trivalent Ce, Eu or Yb, the gap in r²SCAN usually opens at the 4f levels, and was 4 to 8 times too narrow in our tests on five oxides.", "With spin–orbit coupling a gap in r²SCAN is usually too narrow, so it needn't be nearer the real one than the gap without."], "caution": "Some of these results are doubtful; see the notes after them.", "structure": {"cell": {"a": 5.304, "b": 15.237, "c": 10.925}, "sites": [["Yb", "8c", 0.0101, 0.0529, 0.1409], ["Bi", "8c", 0.0418, 0.7368, 0.1456], ["Ge", "8c", 0.0049, 0.0956, 0.5978], ["O", "8c", 0.0621, 0.1984, 0.669], ["O", "8c", 0.15, 0.5219, 0.8065], ["O", "8c", 0.1922, 0.6245, 0.0264], ["O", "8c", 0.2008, 0.5605, 0.5415], ["O", "8c", 0.2478, 0.6507, 0.2658]], "relaxed_in": "r²SCAN", "starting_structure": "a measured one from the Crystallography Open Database"}, "values": {"magnetic_order": "antiferromagnetic", "kind_of_order_is_decided_in_this_method": true, "net_moment_μB_per_formula_unit": 0.0, "site_moments_μB": {"Yb": [0.93, -0.93]}, "with_spin_orbit": {"sizes_of_spin_moments_μB": {"Yb": 0.86}}, "without_it_on_the_same_k_points": {"sizes_of_spin_moments_μB": {"Yb": 0.93}}, "list_of_orders": [{"order": "the ground state's order (spins opposed in all of the Yb–Yb pairs at 3.48 Å, none at 3.57 Å, none at 5.30 Å and none at 7.25 Å)", "energy_meV_per_magnetic_atom": -0.6}, {"order": "spins opposed in all of the Yb–Yb pairs at 3.48 Å, none at 3.57 Å, none at 5.30 Å and all at 7.25 Å", "energy_meV_per_magnetic_atom": -0.5}, {"order": "spins opposed in all of the Yb–Yb pairs at 3.48 Å, half at 3.57 Å, all at 5.30 Å and half at 7.25 Å", "energy_meV_per_magnetic_atom": -0.5}, {"order": "spins opposed in all of the Yb–Yb pairs at 3.48 Å, half at 3.57 Å, none at 5.30 Å and half at 7.25 Å", "energy_meV_per_magnetic_atom": -0.4}, {"order": "parallel spins", "energy_meV_per_magnetic_atom": 0}]}, "ground_state": {"method": "r²SCAN", "program": "dft", "energy_above_hull_meV_per_atom": 0}, "notes_on_the_results": {"notes": ["By their coarse meshes of k-points, the list's energies can be several meV off.", "The lowest orders that were compared lie within 1 meV per magnetic atom of each other, so in this method the crystal would order only below about 10 K, if at all, unless other pairs of spins couple more strongly.", "Spins are opposed in all of the Yb–Yb pairs at 3.48 Å and in none at 3.57 Å. The spins form (010) layers 1.6 to 6.0 Å apart, two up and two down.", "This is the lowest state found from 29 collinear starts. The list's distances and energies, per Yb, are from rougher runs with fewer k-points, on the structure relaxed from parallel spins. With the full k-points, and relaxed only where that promised a gain, this state lies 0.6 meV per Yb below parallel spins. Relaxing this order promised next to no gain, so its structure is the one to which the parallel start relaxed. The list leaves out further states, from −0.3 up.", "The ground state's band edges weren't searched for again with spin–orbit coupling, so its gap with that may be too wide."]}}